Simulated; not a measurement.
{"formula": "Ba6Ir2In", "space_group": "Immm", "property": "electric field gradients and quadrupole couplings", "method": {"name": "r²SCAN", "program": "dft", "known_error": "These runs use the DFT code's usual PAW data, as the ground state did."}, "notes": ["The gradients are for atoms at rest. Vzz is the tensor's principal value of largest size. A coupling is the size of eQVzz/h, for the isotope's tabulated quadrupole moment Q (Stone, IAEA, INDC(NDS)-0833, 2021). A site's number counts its element's sites in the structure's order.", "Spin–orbit coupling is left out, which can move the gradients at and beside Ir and In. In our tests it moved some heavy elements' by next to nothing, and Bi's in Bi₂Se₃ by over half.", "The remaining notes are on the crystal's structure and ground state.", "r²SCAN can give a metal moments that are too large, or that the real one lacks, and can choose the wrong order."], "caution": "The crystal's structure or ground state is in some doubt; see the notes after the results.", "values": {"sites": {"Ba1": {"Vzz_1e21_V_per_m2": 10.8, "asymmetry": 0.38, "isotope": "137Ba", "quadrupole_coupling_size_MHz": 61.5, "highest_NQR_line_MHz": 31.5}, "Ba2": {"Vzz_1e21_V_per_m2": 8.19, "asymmetry": 0.37, "isotope": "137Ba", "quadrupole_coupling_size_MHz": 46.8, "highest_NQR_line_MHz": 23.9}, "Ba3": {"Vzz_1e21_V_per_m2": 9.26, "asymmetry": 0.72, "isotope": "137Ba", "quadrupole_coupling_size_MHz": 52.8, "highest_NQR_line_MHz": 28.6}, "Ir1": {"Vzz_1e21_V_per_m2": -8.53, "asymmetry": 0.7, "Vzz_axis": "along b (towards a neighbouring Ir)", "isotope": "191Ir", "quadrupole_coupling_size_MHz": 168, "highest_NQR_line_MHz": 90.8}, "Ir2": {"Vzz_1e21_V_per_m2": -13.8, "asymmetry": 0.03, "Vzz_axis": "along c (towards a neighbouring Ir)", "isotope": "191Ir", "quadrupole_coupling_size_MHz": 272, "highest_NQR_line_MHz": 136}, "In1": {"Vzz_1e21_V_per_m2": -8.87, "asymmetry": 0.43, "isotope": "115In", "quadrupole_coupling_size_MHz": 166, "highest_NQR_line_MHz": 27.2}, "In2": {"Vzz_1e21_V_per_m2": 12.3, "asymmetry": 0.52, "isotope": "115In", "quadrupole_coupling_size_MHz": 229, "highest_NQR_line_MHz": 37.3}}}, "structure": {"cell": {"a": 10.774, "b": 11.13, "c": 11.739}, "sites": [["Ba", "8l", 0, 0.2848, 0.2165], ["Ba", "8m", 0.1922, 0, 0.1776], ["Ba", "8n", 0.3011, 0.3198, 0], ["Ir", "4g", 0, 0.1159, 0], ["Ir", "4i", 0, 0, 0.3883], ["In", "2b", 0, 0.5, 0.5], ["In", "2d", 0.5, 0, 0.5]], "relaxed_in": "r²SCAN", "starting_structure": "a calculated one from the Alexandria database"}, "ground_state": {"method": "r²SCAN", "program": "dft", "energy_above_hull_meV_per_atom": 72, "magnetic_order": "ferromagnetic", "kind_of_order_is_decided_in_this_method": false}, "notes_on_the_results": {"notes": ["By Löwdin's projections in the DFT code, Ir1's d orbitals hold 8.23 electrons, and dxy + dx²−y² − (dxz + dyz)/2 − dz² is +0.22, with z along the axis of Vzz; Ir2's d orbitals hold 8.28 electrons, and dxy + dx²−y² − (dxz + dyz)/2 − dz² is +0.13, with z along the axis of Vzz. These counts move charge from anions to cations, so they compare only between sites with like neighbours, and to about 0.03 electron. A positive imbalance makes Vzz more positive, but uneven p orbitals, which aren't counted, often outweigh it.", "The gradient at Ir1 and Ir2 is less sure than the known error says.", "At Ba1, Ba2, Ba3, In1 and In2, a coarser mesh of k-points may change the gradient by up to a quarter, or by 0.04 × 10²¹ V/m² where it is small.", "The gradients are those of the magnetic state, whose order, uneven filling of the orbitals or slight distortion can give a site a gradient or an asymmetry that the structure's symmetry forbids. Where it makes a site's atoms differ, the largest is given. Vzz runs from +9.1 to +10.8 at Ba1, from +7.70 to +8.19 at Ba2, from +8.46 to +9.26 at Ba3, from −8.87 to −8.22 at In1 and from +11.5 to +12.3 at In2. An NQR line leaves out the hyperfine field of that order, which would split it.", "The remaining notes are on the crystal's structure and ground state.", "The magnetic order is undecided, since the runs disagree on how the lowest states rank.", "In its magnetic order, a distortion shifts atoms by up to 0.07 Å, which is averaged out in the structure that is given."]}, "run_times": {"this_property": ["r²SCAN single point with electric field gradients (36 atoms, 96 k-points, spin-polarised): 14 min on 16 vCPUs (Intel Xeon).", "r²SCAN single point with electric field gradients on a coarser k-mesh as a check (36 atoms, 48 k-points, spin-polarised): 8.6 min on 16 vCPUs (Intel Xeon).", "r²SCAN single point, with its SCF unconverged (36 atoms, 75 k-points, spin-polarised): 19 min on 16 vCPUs (Intel Xeon).", "r²SCAN single point (36 atoms, 75 k-points, spin-polarised): 35 min on 32 vCPUs (Intel Xeon).", "Together these used 29 vCPU-hours."]}}